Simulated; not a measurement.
{"material": "Zr(0001) on Hf-ended SrHfO₃(010) (orthorhombic perovskite structure)", "family": "metal films on oxides and halides", "design": {"metal": "Zr(0001)", "substrate": "SrHfO3(010):Hf"}, "interface": "Zr(0001) on Hf-ended SrHfO₃(010) (orthorhombic perovskite structure)", "metal_structure": "hcp", "model": "A clean film on a clean face, at 0 K. It is strained to a common cell with at least six of its atoms to a layer, and never to a smaller one or a multiple of that, even where the two lattices match, so it usually meets the face at many different sites. The work of adhesion is the work to part them, or twice the metal's surface energy if that is less. The contact angle follows from it by the Young–Dupré equation.", "method": "r²SCAN+rVV10 with PAW at 450 eV, in the DFT code. The learned potential PET-MAD searched for the face's reconstruction and the film's placing, and DFT relaxed the lowest that it found, with the ceramic's lower half held and the film's outer layers rigid. There is no dipole correction. Each material's crystal and surface energy, and an insulator's band edges, were calculated once beforehand, and aren't among this design's timed runs.", "check_against_measurements": {"summary": "The work of adhesion was compared with published wetting, mostly read at second hand (Harding 1970, Ogino 1973, Li 1992, Gladkikh 2015, and others). Nearly all is of liquid drops, whose works were divided by 0.78, the median ratio of the liquids' measured tensions to the calculated surface energies. On 46 pairs, changes were 0.73 J/m² off, against 0.84 for predicting none, but changes of substrate alone were no better than predicting none, and Fe, Co and Ni on silica came out about 1 J/m² too low. So the least change is supported only for a change of metal. A single contact angle, fitted to all pairs, does better, at 0.60. Pairs that reacted in the laboratory were left out, though some are allowed here, such as Ti on MgO. The angle was not scored, and the height and the barrier are unchecked. Three pairs that were found later, on Y₂O₃ and BaTiO₃, were missed by 0.4 to 0.6 J/m², and leave those figures nearly as they are. Only 16 of the listed crystals were compared, so the rest are unchecked, as are films of Sb, Bi and compounds.", "properties": {"work of adhesion": {"bar": "missed, with an error in a change of 0.73 J/m² where at most 0.45 was allowed, and 73% of signs right where 80% were needed", "least_change_taken_as_resolved": "0.8 J/m²"}}, "failed": {"a work of adhesion's change between two substrates": "an error in a change of 0.68 J/m², against a bar of 0.45 and 0.60 for predicting no change"}}, "warnings": ["This face's ending names its highest atoms, or an ionic crystal's highest cation, which needn't make up its whole outer plane."], "work_of_adhesion_J_per_m2": 1.95, "work_to_part_J_per_m2": 1.95, "work_to_part_before_sides_relax_J_per_m2": 3.43, "work_to_part_by_PET_MAD_J_per_m2": 1.48, "given_back_as_sides_relax_J_per_m2": {"film": 0.32, "ceramic": 1.16}, "contact_angle_degrees": 90, "metal_surface_energy_J_per_m2": 1.95, "ceramic_surface_energy_mean_of_both_faces_J_per_m2": 1.52, "first_layer_above_highest_ceramic_atom_angstrom": 1.51, "first_layer_to_nearest_ceramic_atom": {"Zr–Sr": {"least_angstrom": 4.12, "mean_angstrom": 4.91, "film_atoms": 15, "film_atoms_near_the_least": 2, "near_means_within_angstrom": 0.35}, "Zr–O": {"least_angstrom": 2.14, "mean_angstrom": 2.65, "film_atoms": 15, "film_atoms_near_the_least": 11, "near_means_within_angstrom": 0.35}, "Zr–Hf": {"least_angstrom": 2.99, "mean_angstrom": 3.16, "film_atoms": 15, "film_atoms_near_the_least": 13, "near_means_within_angstrom": 0.35}}, "in_the_top_angstrom_of_a_cell_of_the_bare_face": "4 O and 2 Hf", "area_angstrom2": 133.1, "film_principal_strains": [0.0091, -0.0293], "angle_as_laid_between_film_shortest_in_plane_bond_and_face_shortest_repeat_degrees": 14.0, "k_mesh": [2, 2, 1], "electron_barrier_with_HSE06_edges_eV": 1.4, "ceramic_HSE06_gap_on_its_mesh_eV": 5.88, "barrier_range_over_the_middle_atoms_eV": 0.78, "barrier_definition": "The bulk's HSE06 conduction edge, lined up on the electrostatic potential at the slab's middle atoms, less the slab's r²SCAN+rVV10 Fermi level. The range is the span of those atoms' line-ups. That span is between single sites of a thin, relaxed slab, and isn't the mean's error. In 173 test designs the innermost atoms alone moved the mean by at most about 0.25 eV.", "bulk_HSE06_and_r2SCAN_edges_seconds_on_16_CPUs": 79, "crystals": ["SrHfO₃ is indexed in Pnma, with a = 5.781 Å, b = 8.139 Å, c = 5.754 Å, as DFT relaxed it. It started from the Materials Project's entry mp-3378, which PET-MAD relaxed first."], "structure_relaxed_by_PET_MAD": {"cell_angstrom": [[11.507, 0.0, 0.0], [0.0, 11.562, 0.0], [0.0, 0.0, 27.588]], "elements": ["Sr", "Sr", "Sr", "Sr", "Sr", "Sr", "Sr", "Sr", "O", "O", "O", "O", "O", "O", "O", "O", "O", "O", "O", "O", "O", "O", "O", "O", "Hf", "Hf", "Hf", "Hf", "Hf", "Hf", "Hf", "Hf", "O", "O", "O", "O", "O", "O", "O", "O", "Sr", "Sr", "Sr", "Sr", "Sr", "Sr", "Sr", "Sr", "O", "O", "O", "O", "O", "O", "O", "O", "O", "O", "O", "O", "O", "O", "O", "O", "Hf", "Hf", "Hf", "Hf", "Hf", "Hf", "Hf", "Hf", "O", "O", "O", "O", "O", "O", "O", "O", "Zr", "Zr", "Zr", "Zr", "Zr", "Zr", "Zr", "Zr", "Zr", "Zr", "Zr", "Zr", "Zr", "Zr", "Zr", "Zr", "Zr", "Zr", "Zr", "Zr", "Zr", "Zr", "Zr", "Zr", "Zr", "Zr", "Zr", "Zr", "Zr", "Zr", "Zr", "Zr", "Zr", "Zr", "Zr", "Zr", "Zr", "Zr", "Zr", "Zr", "Zr", "Zr", "Zr", "Zr", "Zr", "Zr", "Zr", "Zr", "Zr", "Zr", "Zr", "Zr", "Zr", "Zr", "Zr", "Zr", "Zr", "Zr", "Zr", "Zr"], "positions_angstrom": [[11.408, 5.559, 5.641], [11.408, 11.34, 5.641], [5.654, 5.559, 5.641], [5.654, 11.34, 5.641], [2.976, 2.668, 5.642], [2.976, 8.449, 5.642], [8.73, 2.668, 5.642], [8.73, 8.449, 5.642], [5.371, 3.041, 5.5], [5.371, 8.822, 5.5], [11.125, 3.041, 5.5], [11.125, 8.822, 5.5], [3.26, 0.15, 5.5], [3.26, 5.931, 5.5], [9.013, 0.15, 5.5], [9.013, 5.931, 5.5], [1.665, 4.096, 7.228], [1.665, 9.878, 7.228], [7.419, 4.096, 7.228], [7.419, 9.878, 7.228], [1.212, 1.206, 7.228], [1.212, 6.987, 7.228], [6.966, 1.206, 7.228], [6.966, 6.987, 7.228], [2.87, 11.537, 7.483], [2.87, 5.756, 7.483], [8.624, 11.537, 7.483], [8.624, 5.756, 7.483], [0.007, 2.865, 7.483], [0.007, 8.646, 7.483], [5.761, 2.865, 7.483], [5.761, 8.646, 7.483], [4.503, 4.524, 7.822], [4.503, 10.305, 7.822], [10.257, 4.524, 7.822], [10.257, 10.305, 7.822], [4.128, 1.633, 7.822], [4.128, 7.414, 7.822], [9.881, 1.633, 7.822], [9.881, 7.414, 7.822], [2.911, 3.029, 9.529], [2.848, 8.792, 9.608], [8.55, 2.788, 9.561], [8.707, 8.734, 9.541], [5.718, 0.134, 9.597], [5.717, 5.873, 9.55], [11.492, 0.091, 9.517], [11.513, 6.018, 9.522], [2.418, 5.776, 9.567], [2.479, 11.481, 9.653], [8.202, 6.004, 9.583], [8.225, 11.647, 9.596], [0.445, 2.631, 9.583], [0.346, 8.513, 9.612], [6.154, 2.832, 9.576], [6.218, 8.634, 9.703], [4.267, 1.531, 11.141], [4.198, 7.368, 11.25], [10.36, 1.306, 11.565], [9.741, 7.431, 11.634], [4.334, 4.435, 11.004], [4.529, 10.296, 11.664], [10.075, 4.362, 10.884], [10.135, 10.159, 11.004], [-0.088, 3.048, 11.495], [-0.048, 8.748, 11.679], [5.65, 3.01, 11.597], [5.765, 8.622, 11.714], [2.91, 0.109, 11.68], [2.888, 5.756, 11.569], [8.731, -0.014, 11.604], [8.717, 5.67, 11.516], [1.43, 1.224, 12.722], [1.09, 6.893, 11.877], [7.431, 1.723, 11.845], [7.137, 7.32, 12.85], [1.709, 3.953, 11.774], [1.815, 9.747, 11.822], [6.954, 4.692, 11.79], [7.219, 10.262, 12.241], [8.464, 10.51, 14.425], [10.88, 12.662, 13.848], [10.073, 15.832, 14.464], [9.224, 7.423, 13.922], [13.926, 11.982, 14.636], [13.27, 15.035, 13.906], [12.357, 18.155, 13.983], [11.502, 9.604, 14.708], [16.908, 11.021, 13.728], [16.278, 14.142, 14.693], [15.329, 17.39, 14.629], [14.496, 9.027, 13.609], [7.746, 13.528, 13.941], [18.429, 16.604, 13.965], [17.576, 8.069, 14.649], [7.928, 8.813, 16.884], [10.125, 11.17, 16.912], [9.349, 14.069, 16.826], [8.564, 17.309, 16.764], [13.187, 10.294, 17.031], [12.349, 13.48, 16.768], [11.809, 16.516, 16.842], [10.846, 7.861, 16.883], [16.133, 9.637, 16.737], [15.537, 12.614, 17.087], [14.69, 15.65, 16.922], [13.958, 7.389, 16.745], [18.43, 11.858, 16.67], [17.951, 14.968, 16.887], [17.018, 17.914, 16.995], [8.393, 10.5, 19.518], [10.694, 12.812, 19.518], [9.927, 15.896, 19.518], [9.16, 7.417, 19.518], [13.763, 12.041, 19.518], [12.996, 15.125, 19.518], [12.229, 18.208, 19.518], [11.462, 9.729, 19.518], [16.832, 11.271, 19.518], [16.065, 14.354, 19.518], [15.298, 17.437, 19.518], [14.53, 8.958, 19.518], [7.626, 13.583, 19.518], [18.366, 16.666, 19.518], [17.599, 8.187, 19.518], [7.882, 8.701, 22.088], [10.183, 11.014, 22.088], [9.416, 14.097, 22.088], [8.649, 17.18, 22.088], [13.252, 10.243, 22.088], [12.485, 13.326, 22.088], [11.718, 16.409, 22.088], [10.95, 7.93, 22.088], [16.32, 9.472, 22.088], [15.553, 12.555, 22.088], [14.786, 15.638, 22.088], [14.019, 7.16, 22.088], [18.622, 11.784, 22.088], [17.855, 14.868, 22.088], [17.088, 17.951, 22.088]]}, "structure_relaxed_by_DFT": {"cell_angstrom": [[11.507, 0.0, 0.0], [0.0, 11.562, 0.0], [0.0, 0.0, 27.588]], "elements": ["Sr", "Sr", "Sr", "Sr", "Sr", "Sr", "Sr", "Sr", "O", "O", "O", "O", "O", "O", "O", "O", "O", "O", "O", "O", "O", "O", "O", "O", "Hf", "Hf", "Hf", "Hf", "Hf", "Hf", "Hf", "Hf", "O", "O", "O", "O", "O", "O", "O", "O", "Sr", "Sr", "Sr", "Sr", "Sr", "Sr", "Sr", "Sr", "O", "O", "O", "O", "O", "O", "O", "O", "O", "O", "O", "O", "O", "O", "O", "O", "Hf", "Hf", "Hf", "Hf", "Hf", "Hf", "Hf", "Hf", "O", "O", "O", "O", "O", "O", "O", "O", "Zr", "Zr", "Zr", "Zr", "Zr", "Zr", "Zr", "Zr", "Zr", "Zr", "Zr", "Zr", "Zr", "Zr", "Zr", "Zr", "Zr", "Zr", "Zr", "Zr", "Zr", "Zr", "Zr", "Zr", "Zr", "Zr", "Zr", "Zr", "Zr", "Zr", "Zr", "Zr", "Zr", "Zr", "Zr", "Zr", "Zr", "Zr", "Zr", "Zr", "Zr", "Zr", "Zr", "Zr", "Zr", "Zr", "Zr", "Zr", "Zr", "Zr", "Zr", "Zr", "Zr", "Zr", "Zr", "Zr", "Zr", "Zr", "Zr", "Zr"], "positions_angstrom": [[11.408, 5.559, 5.641], [11.408, 11.34, 5.641], [5.654, 5.559, 5.641], [5.654, 11.34, 5.641], [2.976, 2.668, 5.642], [2.976, 8.449, 5.642], [8.73, 2.668, 5.642], [8.73, 8.449, 5.642], [5.371, 3.041, 5.5], [5.371, 8.822, 5.5], [11.125, 3.041, 5.5], [11.125, 8.822, 5.5], [3.26, 0.15, 5.5], [3.26, 5.931, 5.5], [9.013, 0.15, 5.5], [9.013, 5.931, 5.5], [1.665, 4.096, 7.228], [1.665, 9.878, 7.228], [7.419, 4.096, 7.228], [7.419, 9.878, 7.228], [1.212, 1.206, 7.228], [1.212, 6.987, 7.228], [6.966, 1.206, 7.228], [6.966, 6.987, 7.228], [2.87, 11.537, 7.483], [2.87, 5.756, 7.483], [8.624, 11.537, 7.483], [8.624, 5.756, 7.483], [0.007, 2.865, 7.483], [0.007, 8.646, 7.483], [5.761, 2.865, 7.483], [5.761, 8.646, 7.483], [4.503, 4.524, 7.822], [4.503, 10.305, 7.822], [10.257, 4.524, 7.822], [10.257, 10.305, 7.822], [4.128, 1.633, 7.822], [4.128, 7.414, 7.822], [9.881, 1.633, 7.822], [9.881, 7.414, 7.822], [2.887, 3.088, 9.5], [2.814, 8.766, 9.609], [8.569, 2.8, 9.592], [8.748, 8.713, 9.533], [5.717, 0.15, 9.565], [5.726, 5.846, 9.532], [11.48, 0.098, 9.511], [11.521, 6.033, 9.591], [2.413, 5.793, 9.562], [2.446, 11.46, 9.616], [8.214, 5.985, 9.57], [8.213, 11.652, 9.586], [0.436, 2.646, 9.569], [0.336, 8.532, 9.602], [6.191, 2.854, 9.541], [6.286, 8.702, 9.646], [4.208, 1.581, 10.989], [4.278, 7.358, 11.098], [10.305, 1.33, 11.541], [9.794, 7.411, 11.581], [4.331, 4.436, 10.935], [4.617, 10.38, 11.514], [10.069, 4.363, 10.95], [10.128, 10.176, 10.942], [-0.068, 3.031, 11.489], [-0.058, 8.805, 11.697], [5.607, 2.983, 11.544], [5.753, 8.633, 11.598], [2.924, 0.133, 11.61], [2.966, 5.775, 11.613], [8.722, -0.035, 11.582], [8.686, 5.687, 11.522], [1.386, 1.262, 12.582], [1.175, 6.986, 11.882], [7.391, 1.693, 11.8], [7.137, 7.362, 12.67], [1.673, 4.033, 11.752], [1.84, 9.791, 11.812], [6.937, 4.662, 11.739], [7.234, 10.287, 12.339], [8.361, 10.534, 14.425], [10.856, 12.662, 13.838], [9.99, 15.864, 14.482], [9.176, 7.446, 13.907], [13.925, 12.087, 14.534], [13.252, 15.092, 13.899], [12.33, 18.226, 13.966], [11.298, 9.639, 14.7], [16.808, 10.912, 13.676], [16.25, 14.06, 14.619], [15.289, 17.34, 14.687], [14.22, 9.078, 13.711], [7.691, 13.561, 13.906], [18.289, 16.514, 13.912], [17.465, 7.948, 14.514], [7.873, 8.785, 16.795], [10.054, 11.182, 16.895], [9.288, 14.024, 16.774], [8.5, 17.3, 16.756], [13.18, 10.337, 16.9], [12.279, 13.463, 16.704], [11.829, 16.522, 16.763], [10.77, 7.784, 16.822], [16.12, 9.595, 16.676], [15.431, 12.57, 17.061], [14.644, 15.556, 16.887], [13.878, 7.396, 16.775], [18.367, 11.908, 16.688], [17.914, 14.984, 16.798], [17.033, 17.942, 16.969], [8.386, 10.464, 19.469], [10.687, 12.776, 19.469], [9.92, 15.86, 19.469], [9.153, 7.381, 19.469], [13.756, 12.006, 19.469], [12.989, 15.089, 19.469], [12.222, 18.172, 19.469], [11.454, 9.693, 19.469], [16.824, 11.235, 19.469], [16.057, 14.318, 19.469], [15.29, 17.401, 19.469], [14.523, 8.922, 19.469], [7.619, 13.547, 19.469], [18.359, 16.631, 19.469], [17.592, 8.152, 19.469], [7.874, 8.666, 22.038], [10.176, 10.978, 22.038], [9.409, 14.061, 22.038], [8.642, 17.144, 22.038], [13.244, 10.207, 22.038], [12.477, 13.29, 22.038], [11.71, 16.374, 22.038], [10.943, 7.895, 22.038], [16.313, 9.436, 22.038], [15.546, 12.52, 22.038], [14.779, 15.603, 22.038], [14.012, 7.124, 22.038], [18.615, 11.749, 22.038], [17.848, 14.832, 22.038], [17.08, 17.915, 22.038]]}, "notes_on_the_results": {"warnings": ["The ceramic's top, from which the height is taken, is at its highest O, and 0.87 Å above the bare face's. Of the atoms in its outer 1 Å, 6 of 16 O have risen by 0.20 to 0.88 Å, 4 of 8 Hf have risen by 0.10 to 0.20 Å and 5 of 16 O have sunk by 0.22 to 0.39 Å. The rest have kept their heights within 0.1 Å."]}, "run_times": ["search of a film's placings with PET-MAD (140 atoms): 151 s on 16 vCPUs (AMD EPYC).", "r²SCAN+rVV10 relaxation of a slab, 5 runs (60 to 140 atoms): 40 to 883 s each on 16 vCPUs (AMD EPYC, Intel Xeon).", "r²SCAN+rVV10 levels of a slab (140 atoms): 92 s on 16 vCPUs (AMD EPYC)."]}